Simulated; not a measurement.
{"formula": "Na2ZnMn2O6", "space_group": "C2/m", "property": "band gap", "method": {"name": "HSE06, without phonons or spin–orbit coupling", "program": "dft", "known_error": "In our tests on 44 magnetic insulators of 3d metals, HSE06 missed the measured gap, mostly an edge of absorption, by 0.7 eV on average, and was usually too wide."}, "notes": ["The least direct gap is taken within one spin.", "HSE06's band edges were sought on its k-mesh, at points where the ground state's bands lie at or near their edges, and where its own levels pointed to a narrower gap. So a place that symmetry doesn't fix is usually taken from those bands, and is only rough.", "Excitations within a partly filled d shell can absorb light far below this gap.", "Coordinates of k are in the reciprocal axes of the conventional cell.", "The remaining notes are on the crystal's structure and ground state.", "r²SCAN+U can choose the wrong magnetic order, or give one to a crystal that really has none."], "caution": "The crystal's structure or ground state is in some doubt; see the notes after the results.", "values": {"band_gap_eV": 3.41, "gap_type": "indirect", "valence_top_at": "near k = (0.3, 1, −0.11)", "conduction_bottom_at": "near k = (0.71, 0, −0.3)", "least_direct_gap_eV": 3.49, "least_direct_gap_at": "near k = (0.71, 0, −0.3)", "sizes_of_the_largest_moments_within_atomic_spheres_μB": {"Mn": 2.69}}, "structure": {"cell": {"a": 5.014, "b": 8.834, "c": 5.643, "beta": 106.19}, "sites": [["Na", "4g", 0, 0.1606, 0], ["Zn", "2c", 0, 0, 0.5], ["Mn", "4h", 0, 0.3346, 0.5], ["O", "4i", 0.2935, 0, 0.3111], ["O", "8j", 0.2368, 0.1826, 0.6902]], "relaxed_in": "r²SCAN+U (U = 1.7 eV on Mn)", "starting_structure": "a calculated one from the Alexandria database"}, "ground_state": {"method": "r²SCAN+U", "program": "dft", "energy_above_hull_meV_per_atom": 0, "band_gap_eV": 2.07, "magnetic_order": "ferromagnetic", "kind_of_order_is_decided_in_this_method": false}, "notes_on_the_results": {"notes": ["Both edges belong to the majority spin.", "The remaining notes are on the crystal's structure and ground state.", "The magnetic order is undecided, since the lowest states are too close to rank with confidence.", "The gap depends on the order: in r²SCAN+U and on the same k-points, another state, with opposed spins and no net moment, has a gap that is 0.11 eV wider."]}, "run_times": {"this_property": ["HSE06 single point with band energies (11 atoms, 4×4×4 k-mesh, bands at 4 k-points, spin-polarised): 21 s on 16 vCPUs (Intel Xeon)."]}}